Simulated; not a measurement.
{"formula": "Ag2SiSe3", "space_group": "Cc", "property": "large polarons", "method": {"name": "r²SCAN+rVV10, by Fröhlich's model and Feynman's solution of it, from the band masses, the Born charges and the vibrations at Γ, with the response to a field in r²SCAN", "program": "dft", "known_error": "In our tests on six simple semiconductors and halides, the electrons' coupling lay within 20% of the value that follows from measurements in five (listed by Devreese, arXiv:cond-mat/0004497) and was half of it in CuCl (whose measured phonon we took from memory), and holes, edges of d or f bands and compounds of Pb, Bi or Po weren't tested."}, "notes": ["Spin–orbit coupling is left out. Where an edge is made of the levels of Se, other than s levels, it can change that carrier's mass severalfold, and the other values change with the mass.", "Masses are in electron masses, at the polar phonons' energy from each band edge, and α is the Fröhlich coupling. The model leaves out short-range forces, which can trap a carrier whatever its α.", "Here k is in the reciprocal vectors of the cell that is given.", "The remaining notes are on the crystal's structure and ground state.", "r²SCAN+rVV10 puts Cu's and Ag's filled d levels too high, so such a compound's gap is typically 0.6 to 1.1 eV too narrow, and can close."], "caution": "Some of these results are doubtful; see the notes after them.", "structure": {"cell": {"a": 6.525, "b": 12.855, "c": 6.593, "beta": 91.05}, "sites": [["Ag", "4a", 0.1171, 0.1327, 0.1661], ["Ag", "4a", 0, 0.2659, 0.5], ["Si", "4a", 0.5052, 0.0734, 0.5328], ["Se", "4a", 0.1658, 0.439, 0.3517], ["Se", "4a", 0.1146, 0.2755, 0.8966], ["Se", "4a", 0.1638, 0.0666, 0.5377]], "relaxed_in": "r²SCAN+rVV10", "starting_structure": "a calculated one from the Open Quantum Materials Database"}, "values": {"electron_frohlich_coupling": 0.472, "electron_polaron_binding_meV": 9.2, "electron_polaron_mass_m_e": 0.24, "hole_frohlich_coupling": null, "hole_polaron_binding_meV": null, "hole_polaron_mass_m_e": null, "mean_longitudinal_polar_phonon_meV": 19}, "ground_state": {"method": "r²SCAN+rVV10", "program": "dft", "energy_above_hull_meV_per_atom": 10, "magnetic_order": "none"}, "notes_on_the_results": {"notes": ["ε∞ is 7.69 and ε₀ is 10.5, and 1/ε∞ − 1/ε₀, as a mean over directions, is 0.0351. The longitudinal polar modes that screen most lie between 8 and 58 meV. One mean stands for them only roughly.", "Electrons, at Γ: the conductivity mass is 0.22, and α uses ⟨√m⟩² = 0.22. Summed over the polar modes, α is 0.47, and with a mean phonon of 19 meV the length √(ħ/2mω) is 29.9 Å. The polaron is bound by 9.2 meV, and its mass is 0.24.", "Holes, at a point near k = (0.43, 0, −0.02): the conductivity mass is 1.4, and α uses ⟨√m⟩² = 1.5. Summed over the polar modes, α is 1.23, and with a mean phonon of 20 meV the length √(ħ/2mω) is 11.3 Å. The polaron is bound by 24.5 meV, and its mass is 1.8. With the band's anisotropy, the coupling is taken to add to the polaron's mass as α = 1.39 would in a round band. By direction and band, the masses run from about 0.93 to 3.6 or more, so one mass stands for them only roughly. None of these numbers for the holes counts as a value, since in r²SCAN+rVV10 another valley at a point near k = (0.47, 0.59, −0.48), or a flat stretch of the band, lies within 0.05 eV of their edge, and the model leaves that out.", "With so narrow a calculated gap, ε∞ and a light band's mass can be far off, and the polarons' values with them.", "The remaining notes are on the crystal's structure and ground state.", "The crystal's relaxation moved far from the starting structure."]}, "run_times": {"this_property": ["r²SCAN+rVV10 finite-difference Γ-point phonons with their ground state (12 atoms, 60 k-points): 3.9 min on 16 vCPUs (AMD EPYC).", "r²SCAN DFPT permittivity and Born charges with their ground state (12 atoms, 60 k-points, 6×6×6 k-mesh for the density and further k-points of its own for the field's response): 2.2 min on 16 vCPUs (AMD EPYC).", "r²SCAN+rVV10 single point with band energies, 2 runs (12 atoms, 36 k-points): 15 s (bands at 105 k-points) and 34 s (bands at 197 k-points) on 16 vCPUs (AMD EPYC).", "r²SCAN+rVV10 single point with band energies, 4 runs (12 atoms, 36 k-points): from 14 s (bands at 1 k-point) to 41 s (bands at 30 k-points) on 4 vCPUs (AMD EPYC), summing to 97 s.", "Together these used 2.0 vCPU-hours."]}}